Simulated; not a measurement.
{"formula": "Na3Mn(BO3)(PO4)", "space_group": "P2_1/m", "property": "refractive index and optical absorption", "method": {"name": "r²SCAN+U by independent particles, moved to HSE06's gap, without excitons, local fields, phonons or spin–orbit coupling", "program": "dft", "known_error": "We have no test on magnets, and in our tests on 54 other crystals with direct gaps over 1.2 eV, it missed the refractive index measured below the gap by 3% on average."}, "notes": ["In a magnet one shift for all transitions is crude, and those within an ion's own shell, which colour many such crystals, are missing.", "The onsets share the error of HSE06's gap. In our tests on 44 magnetic insulators of 3d metals, HSE06 missed the measured gap, mostly an edge of absorption, by 0.7 eV on average, and was usually too wide.", "The remaining notes are on the crystal's structure and ground state.", "In our tests on oxides, the gap in r²SCAN with a U missed measured ones by 0.5 eV on average, and was about as often too wide as too narrow.", "r²SCAN+U can choose the wrong magnetic order, or give one to a crystal that really has none."], "caution": "Some of these results are doubtful; see the notes after them.", "values": {"refractive_index_at_long_wavelengths": 1.65, "electronic_permittivity": 2.71, "refractive_index_at_589_nm": 1.67, "refractive_index_at_589_nm_by_polarisation": {"along b": 1.56, "nearly perpendicular to the bc plane": 1.67, "at 7° from c": 1.78}, "birefringence_at_long_wavelengths": 0.19, "birefringence_at_589_nm": 0.22, "abbe_number": 30, "onset_of_direct_absorption_at_1_per_μm_eV": 3.67, "onset_above_band_gap_eV": 0.03, "onset_of_direct_absorption_at_10_per_μm_eV": 4.5, "direct_absorption_at_589_nm_per_μm": 0, "efficiency_of_an_ideal_solar_cell_0.5_μm_thick_by_direct_absorption_percent": 0.4}, "structure": {"cell": {"a": 5.111, "b": 6.934, "c": 8.669, "beta": 91.79}, "sites": [["Na", "2e", 0.23, 0.25, 0.078], ["Na", "4f", 0.2562, 0.508, 0.738], ["Mn", "2e", 0.7814, 0.25, 0.6623], ["B", "2e", 0.7238, 0.25, 0.9325], ["P", "2e", 0.2789, 0.25, 0.4172], ["O", "2e", 0.1255, 0.25, 0.5675], ["O", "2e", 0.5223, 0.25, 0.8194], ["O", "2e", 0.5767, 0.25, 0.4646], ["O", "2e", 0.6945, 0.25, 0.0842], ["O", "2e", 0.9642, 0.25, 0.8598], ["O", "4f", 0.2164, 0.0715, 0.319]], "relaxed_in": "r²SCAN+U (U = 1.7 eV on Mn)", "starting_structure": "a calculated one from the Materials Project"}, "ground_state": {"method": "r²SCAN+U", "program": "dft", "energy_above_hull_meV_per_atom": 11, "magnetic_order": "antiferromagnetic"}, "notes_on_the_results": {"notes": ["Every transition is moved up by 1.54 eV, which makes the least direct gap 3.66 eV, as in HSE06. That is also its band gap, to within 0.02 eV.", "The transition across r²SCAN+U's least direct gap is weak: its Kane energy 2|p|²/m is 0.02 eV, as a mean over polarisations. That is summed over the 2 transitions within about 0.03 eV of the lowest. The first transition at that point whose mean Kane energy is 1 eV or more lies 2.18 eV higher.", "Some polarisation reaches 1 per μm at 3.66 eV, but from 3.85 to 4.40 eV none does, and only at 6.42 eV do they all. The first polarisation lies at 29° from a and the last at 11° from b, 86° apart. In between, the strongest absorption falls back to 0.00 per μm, at 3.99 eV.", "Up to 11 eV, the mean ε₂, smoothed by 0.1 eV, has 7 peaks, of which the lowest in energy and the most prominent are 1.8 at 4.6 eV, 1.8 at 5.1 eV, 1.5 at 7.3 eV and 1.4 at 8.6 eV.", "A weaker band lies below the main absorption, and the onset at 1 per μm may be either's."]}, "run_times": {"this_property": ["HSE06 single point with band energies (52 atoms, 12 k-points, bands at 6 k-points, spin-polarised): 1.7 min on 32 vCPUs (Intel Xeon).", "r²SCAN+U single point with independent-particle optics (52 atoms, 72 k-points, 343 bands, k·p interpolation between the k-points, spin-polarised): 5.6 min on 16 vCPUs (Intel Xeon).", "r²SCAN+U single point with independent-particle optics (52 atoms, 72 k-points, 1 k-point for the optics, 90 empty bands, spin-polarised): 4.5 min on 16 vCPUs (Intel Xeon).", "Together these used 3.6 vCPU-hours."]}}